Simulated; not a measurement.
{"film": "amorphous InGaZnO₄ (cooled at 270 K/ps)", "defect": "an added water molecule", "method": "Plane-wave PAW DFT in our DFT code, at the one k-point (¼, ¼, ¼) and at the film's own fixed lattice. r²SCAN found the structures, with the middle of a smooth cutoff at 330 eV in the searches and then at 540 eV. HSE06, DD-PBE0 and HISS are single points at those structures, at 510 eV. DD-PBE0 has 1/ε∞ = 0.279 of exact exchange, by the film's calculated ε∞, and HISS is a double range-separated hybrid. An even number of electrons was relaxed without spin, and then tested for a lower magnetic state in r²SCAN, but not in the hybrids. \"HSE06, relaxed\" is no single point, but has each structure converged again in HSE06. At each charge DFT relaxed starting structures about the site. Where a first round of those gave a form of the wanted sort, with an even number of electrons, a learned potential proposed more. The lowest form of that sort was taken, which needn't be the lowest in the cell. Where hops were searched, it then settled, step by step, into any lower minimum that it reaches with its charge kept, either over less than 0.2 eV or, if that minimum is no hop away, by a way no higher than its lowest hop. The film wasn't annealed about it. Only the neutral molecule was searched, whole or split into two hydroxyls. For those, each H in turn was also tried on every O within 6 Å of the chosen one, so they needn't be neighbours. The first starts lay within about 3.5 Å of the chosen O, and were followed wherever they relaxed to. No dispersion correction was added, which would lower a molecule's energy in the film. Its turning and rattling are treated as harmonic vibrations, which is crude in a wide void. A formation energy counts from the free molecule at rest. A site that has no such form, as one that traps nothing, has no value. Two sites that lead to one form count once. Each quantity is over the sites that have it in all the methods shown, if there are at least four, and a method that lacks over a fifth of its sites isn't shown. Any groups are by the metals about the defect's anion, or for a level or a filling about the O that was taken out.", "film's_making": "The film is modelled by 8 cubic, periodic and stoichiometric cells of 168 atoms, with no surface and no hydrogen of their own. A learned potential cooled each from a melt, at 270 K/ps from 1,900 to 700 K, at no pressure. r²SCAN relaxed the cells to zero pressure, though a cube keeps a shear stress of about 1 GPa, and aged them: it put a vacancy (neutral, and +2) or a proton at each O, or a hydride beside each metal atom, relaxed, undid that and relaxed again, and kept any form that was over 0.04 eV lower with no O–O or metal–metal bond. A wider search can still find lower ones. A sputtered or ALD film isn't made so, and its structure may differ.", "known_errors": {"levels": "At 30 sites of ten such defects in three compositions, r²SCAN's search was repeated with up to twice the starts and other random shakes. Of their 55 forms, 51 kept their energy within 0.05 eV. The other four differed by 0.3 to 0.5 eV (20 to 35% of r²SCAN's mean gap), two each way, so a search can miss a lower form. In cells four times as large, relaxed again in r²SCAN at the lower cutoff and with no new search, 55 formation energies moved by 0.13 eV, and 39 levels by 0.12 (root mean squares; both about 9% of that gap). Those of charged added O, of two holes and of two trapped electrons moved by up to 0.5. At the same structures, 16 r²SCAN levels differed in VASP by 0.04 eV, and 47 formation energies by 0.08 (root mean squares; 3 and 6% of that gap)."}, "lab_check": {"levels": "No energy or level of this defect in an amorphous film was compared with a measurement, so those and their trends with composition are unchecked. In crystals, the enthalpies of making Zn(OH)₂, GaOOH and In(OH)₃ from their metals' oxides and water vapour were compared with measured ones, at 298 K and with r²SCAN's harmonic modes. HSE06's were 20% off (0.14 eV for each H₂O; a root mean square), within our bar of 0.2 eV, DD-PBE0's 19%, HISS's 18% and r²SCAN's 6%. HSE06's changes between metals were off by 97% of the measured changes (0.2 eV), which misses our bar of 50%, mostly as it binds GaOOH's water too weakly. The other hybrids' were about as far off, and r²SCAN's by 25%."}, "density_g/cm³": 5.75, "sites": "8 in 8 cells, each an O that was chosen beside its cell's widest void", "of_which_are_in_a_lower_form_of_their_cell,_to_which_the_defect_led,_and_needn't_be_typical": 3, "mean_gap_eV": {"r²SCAN": 1.37, "HSE06": 2.46, "DD-PBE0": 3.44, "HISS": 3.37, "HSE06, relaxed": 2.53}, "the formation energy at charge 0, as two hydroxyls, in eV": {"sites": 8, "mean": {"r²SCAN": -1.62, "HSE06": -1.36, "DD-PBE0": -1.41, "HISS": -1.57, "HSE06, relaxed": -1.33}, "standard_deviation": {"r²SCAN": 0.25, "HSE06": 0.28, "DD-PBE0": 0.29, "HSE06, relaxed": 0.25}, "least": {"r²SCAN": -2.05, "HSE06": -1.84, "DD-PBE0": -1.89, "HISS": -2.09, "HSE06, relaxed": -1.84}, "most": {"r²SCAN": -1.31, "HSE06": -1.0, "DD-PBE0": -1.04, "HISS": -1.15, "HSE06, relaxed": -0.99}}, "the formation energy at charge 0, as a whole molecule, in eV": {"sites": 8, "mean": {"r²SCAN": -0.97, "HSE06": -0.67, "DD-PBE0": -0.7, "HISS": -0.77, "HSE06, relaxed": -0.64}, "standard_deviation": {"r²SCAN": 0.23, "HSE06": 0.24, "DD-PBE0": 0.24, "HISS": 0.24, "HSE06, relaxed": 0.25}, "least": {"r²SCAN": -1.29, "HSE06": -1.0, "DD-PBE0": -1.04, "HISS": -1.17, "HSE06, relaxed": -1.0}, "most": {"r²SCAN": -0.64, "HSE06": -0.32, "DD-PBE0": -0.35, "HISS": -0.42, "HSE06, relaxed": -0.31}}, "the energy of the lowest two hydroxyls over the lowest whole molecule's, in eV": {"sites": 8, "mean": {"r²SCAN": -0.65, "HSE06": -0.69, "DD-PBE0": -0.71, "HISS": -0.8, "HSE06, relaxed": -0.7}, "standard_deviation": {"HSE06": 0.41, "DD-PBE0": 0.43, "HISS": 0.51, "HSE06, relaxed": 0.41}, "least": {"r²SCAN": -1.24, "HSE06": -1.34, "DD-PBE0": -1.36, "HISS": -1.51, "HSE06, relaxed": -1.33}, "most": {"r²SCAN": -0.12, "HSE06": -0.14, "DD-PBE0": -0.17, "HISS": -0.21, "HSE06, relaxed": -0.16}}}